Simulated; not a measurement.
{"formula": "PdCu6Sn", "space_group": "P-6m2", "property": "electric field gradients and quadrupole couplings", "method": {"name": "r²SCAN", "program": "dft", "known_error": "In our tests on 74 crystals, 83 quadrupole couplings of various elements lay typically 10% from the measured ones, and within 25% four times in five, though small ones can be far off."}, "notes": ["The gradients are for atoms at rest. Vzz is the tensor's principal value of largest size. A coupling is the size of eQVzz/h, for the isotope's tabulated quadrupole moment Q (Stone, IAEA, INDC(NDS)-0833, 2021). A site's number counts its element's sites in the structure's order.", "Spin–orbit coupling is left out, which can move the gradients at and beside Sn. In our tests it moved some heavy elements' by next to nothing, and Bi's in Bi₂Se₃ by over half."], "caution": "Some of these results are doubtful; see the notes after them.", "structure": {"cell": {"a": 5.315, "c": 4.29}, "sites": [["Pd", "1a", 0, 0, 0], ["Cu", "3j", 0.5088, 0.4912, 0], ["Cu", "3k", 0.8294, 0.1706, 0.5], ["Sn", "1d", "1/3", "2/3", 0.5]], "relaxed_in": "r²SCAN", "starting_structure": "a calculated one from the Alexandria database"}, "values": {"sites": {"Pd": {"Vzz_1e21_V_per_m2": null}, "Cu1": {"Vzz_1e21_V_per_m2": -2.2, "asymmetry": 0.22, "Vzz_axis": "at right angles to c (towards a neighbouring Pd)", "isotope": "63Cu", "quadrupole_coupling_size_MHz": 11.7, "highest_NQR_line_MHz": 5.9}, "Cu2": {"Vzz_1e21_V_per_m2": 3.19, "asymmetry": 0.09, "Vzz_axis": "at right angles to c (towards a neighbouring Sn)", "isotope": "63Cu", "quadrupole_coupling_size_MHz": 17.0, "highest_NQR_line_MHz": 8.5}, "Sn": {"Vzz_1e21_V_per_m2": null}}}, "ground_state": {"method": "r²SCAN", "program": "dft", "energy_above_hull_meV_per_atom": 96, "magnetic_order": "none"}, "notes_on_the_results": {"notes": ["In 10²¹ V/m², Vzz comes out as +0.12 (asymmetry 0.00) at Pd and +0.56 (asymmetry 0.00) at Sn. That isn't given as a value, since it changes much with the k-points.", "At Cu2, a coarser mesh of k-points changes the gradient by 8%.", "By Löwdin's projections, Cu1's d orbitals hold 9.79 electrons, and dxy + dx²−y² − (dxz + dyz)/2 − dz² is −0.02, with z along the axis of Vzz; Cu2's d orbitals hold 9.78 electrons, and dxy + dx²−y² − (dxz + dyz)/2 − dz² is +0.04, with z along the axis of Vzz. These counts move charge from anions to cations, so they compare only between sites with like neighbours, and to about 0.03 electron. A positive imbalance makes Vzz more positive, but uneven p orbitals, which aren't counted, often outweigh it."]}, "run_times": {"this_property": ["r²SCAN single point with electric field gradients (8 atoms, 4,864 k-points): 26 s on 16 vCPUs (AMD EPYC).", "r²SCAN single point with electric field gradients (8 atoms, 2,160 k-points): 36 s on 4 vCPUs (AMD EPYC).", "r²SCAN single point (8 atoms, 1,200 k-points): 40 s on 4 vCPUs (AMD EPYC).", "Together these used 12 vCPU-minutes."]}}